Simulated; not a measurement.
{"formula": "K2C6O4Br2·2H2O", "space_group": "P2_1/c", "property": "large polarons", "method": {"name": "r²SCAN+rVV10, by Fröhlich's model and Feynman's solution of it, from the band masses, the Born charges and the vibrations at Γ, with the response to a field in r²SCAN", "program": "dft", "known_error": "In our tests on six simple semiconductors and halides, the electrons' coupling lay within 20% of the value that follows from measurements in five (listed by Devreese, arXiv:cond-mat/0004497) and was half of it in CuCl (whose measured phonon we took from memory), and holes, edges of d or f bands and compounds of Pb, Bi or Po weren't tested."}, "notes": ["Spin–orbit coupling is left out. Where an edge is made of the levels of Br, other than s levels, it can change that carrier's mass severalfold, and the other values change with the mass.", "Masses are in electron masses, at the polar phonons' energy from each band edge, and α is the Fröhlich coupling. The model leaves out short-range forces, which can trap a carrier whatever its α.", "Here k is in the reciprocal vectors of the cell that is given.", "The remaining notes are on the crystal's structure and ground state.", "The gap in r²SCAN+rVV10 is typically 20 to 30% too narrow, by our tests."], "caution": "Some of these results are doubtful; see the notes after them.", "values": {"electron_frohlich_coupling": null, "electron_polaron_binding_meV": null, "electron_polaron_mass_m_e": null, "hole_frohlich_coupling": 7.93, "hole_polaron_binding_meV": null, "hole_polaron_mass_m_e": null, "mean_longitudinal_polar_phonon_meV": 31}, "structure": {"cell": {"a": 3.736, "b": 9.325, "c": 14.995, "beta": 99.22}, "sites": [["K", "4e", 0.1256, 0.1682, 0.2947], ["H", "4e", 0.4891, 0.0642, 0.7529], ["H", "4e", 0.3929, 0.1274, 0.6565], ["C", "4e", 0.3722, 0.6442, 0.4965], ["C", "4e", 0.3751, 0.568, 0.5766], ["C", "4e", 0.4888, 0.5884, 0.419], ["O", "4e", 0.2762, 0.6183, 0.6465], ["O", "4e", 0.3376, 0.048, 0.6938], ["O", "4e", 0.4903, 0.6546, 0.3469], ["Br", "4e", 0.2241, 0.6613, 0.9945]], "relaxed_in": "r²SCAN+rVV10", "starting_structure": "a measured one from the Crystallography Open Database"}, "ground_state": {"method": "r²SCAN+rVV10", "program": "dft", "energy_above_hull_meV_per_atom": 252, "magnetic_order": "none"}, "notes_on_the_results": {"notes": ["ε∞ is 3.09 and ε₀ is 5.81, and 1/ε∞ − 1/ε₀, as a mean over directions, is 0.150. The longitudinal polar modes that screen most lie between 12 and 193 meV. One mean stands for them only roughly.", "Electrons, at Γ: their bands are flat in some direction, so they have no mass, and the model doesn't apply.", "Holes, at a point near k = (0.16, 0.45, −0.52): the conductivity mass is 3.5, and α uses ⟨√m⟩² = 5.1, over 2 bands. Summed over the polar modes, α is 7.93, and with a mean phonon of 33 meV the length √(ħ/2mω) is 4.8 Å. The polaron is bound by 319 meV, and its mass is 810. With the band's anisotropy, the coupling is taken to add to the polaron's mass as α = 11.50 would in a round band. The bands' mixing, which is left out, would make the polaron heavier. By direction and band, the masses run from about 0.80 to 77 or more, so one mass stands for them only roughly. The polaron's binding and mass count as no value, since so strongly coupled a carrier may well trap itself and hop, which a large polaron's model doesn't describe.", "The remaining notes are on the crystal's structure and ground state.", "Its volume ends 5% smaller than in the measured structure from which it began."]}, "run_times": {"this_property": ["r²SCAN+rVV10 finite-difference Γ-point phonons with their ground state (40 atoms, 32 k-points): 9.4 min on 16 vCPUs (Intel Xeon).", "r²SCAN DFPT permittivity and Born charges with their ground state (40 atoms, 32 k-points, further k-points of its own for the field's response): 1.9 min on 16 vCPUs (Intel Xeon).", "r²SCAN+rVV10 single point with band energies, 3 runs (40 atoms, 20 k-points): from 11 s (bands at 1 k-point) to 61 s (bands at 393 k-points) on 16 vCPUs (Intel Xeon), summing to 97 s.", "Together these used 3.4 vCPU-hours."]}}